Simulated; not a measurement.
{"formula": "Bi2O2Se", "space_group": "C2/c", "property": "point defect", "of": {"defect": "Sn on Bi's site"}, "method": {"name": "r²SCAN+rVV10 supercell at one k-point, searched from several starting structures in PBEsol, corrected for its size, and set against HSE06's band edges", "program": "VASP 6.6.1, with our DFT code for the band edges and the permittivity, and pydefect 0.10.1 for the correction"}, "notes": ["Charges from +1 to −1 were calculated, in a supercell of 50 atoms whose images lie 9.7 Å apart. There, at one mean-value k-point, away from Γ, VASP relaxed nine defect structures with PBEsol, and then, with r²SCAN+rVV10, the best at each charge that the defect held. A relaxation stops, often at its first step in the second functional, once it is predicted to gain under 4 meV more in the first or 8 meV in the second, and that gain is counted. One that runs out of steps may have up to 50 meV left. The size correction (after Kumagai and Oba) uses a static permittivity of 26 to 99 by axis.", "Only the nearest neighbours are listed, so longer bonds may be left out.", "The remaining notes are on the crystal's structure and ground state.", "Without spin–orbit coupling, the gap in r²SCAN+rVV10 of a compound of Pb, Bi or Po can be far wider than the real one, as it is in PbTe and Bi₂Te₃.", "With spin–orbit coupling a gap in r²SCAN+rVV10 is usually too narrow, so it needn't be nearer the real one than the gap without."], "caution": "Some of these results are doubtful; see the notes after them.", "structure": {"cell": {"a": 9.985, "b": 6.789, "c": 6.963, "beta": 123.51}, "sites": [["Bi", "8f", 0.1355, 0.1845, 0.1679], ["O", "8f", 0.1146, 0.0965, 0.4808], ["Se", "4e", 0, 0.576, 0.25]], "relaxed_in": "r²SCAN+rVV10", "starting_structure": "a calculated one from the Alexandria database"}, "values": {"host_band_gap_eV": 1.61, "stable_charges": [1, -1], "transition_levels": [{"charges": "+1/-1", "above_valence_band_eV": 1.17, "below_conduction_band_eV": 0.45}], "formation_energy_with_fermi_level_at_valence_band_top_eV": {"+1": 0.64, "0": 1.95, "-1": 2.97}, "formation_energy_with_fermi_level_in_mid_gap_eV": 1.45, "growth_for_these_energies": {"favours_the_defect": "most", "chemical_potentials_from_elements_at_0_K_eV": {"Sn": -1.55, "Bi": 0.0}, "in_equilibrium_with": ["the phases into which the crystal would decompose, in its place", "elemental Bi", "solid Bi₂O₃ from the Materials Project", "solid Bi₂Sn₂O₇ from OQMD"]}, "capture_of_a_carrier": {"charge_before": -1, "captures": "hole", "zero_phonon_line_eV": 1.02, "relaxation_energy_eV": 0.48, "mean_phonon_energy_meV": 30, "huang_rhys_factor": 15.7, "classical_barrier_to_nonradiative_capture_eV": 0.16, "emission_peak_if_radiative_eV": 0.54, "emission_width_at_300_K_eV": 0.39}}, "ground_state": {"method": "r²SCAN+rVV10", "program": "our DFT code", "energy_above_hull_meV_per_atom": 127, "magnetic_order": "none"}, "repeats": [{"of": "the study of a defect", "report": ["With r²SCAN+rVV10, our DFT code recomputed the charge states that are stable or nearly so, on VASP's structures, with its own PAW files and elemental energies. The conditions of growth, the permittivity and HSE06's shift of the band edges weren't recomputed. Our DFT code's orbitals weren't examined, so VASP's runs decide which states count, and which of them move with a band edge. VASP's values are in brackets. Counting from the valence-band top, it has (+1/−1) at 1.17 eV (1.16 eV). The defect's formation energy in mid-gap is 1.38 eV (1.45 eV), and its emission peaks at 0.54 eV (0.54 eV). The band is 0.39 eV wide (0.39 eV) at 300 K, but that keeps the phonons' energy from VASP's forces. The light is that of the transition that was picked from VASP's levels, and its relaxation is 0.48 eV (0.48 eV)."], "run_times": {"this_calculation": ["Our DFT code, r²SCAN+rVV10 single point, 5 runs (50 atoms, 1 k-point): from 22 s (charged cell) to 96 s (spin-polarised) on 4 vCPUs (Intel Xeon), summing to 4.2 min.", "pydefect, finite-size charge corrections, 3 runs: 2 to 3 s each on 4 vCPUs (AMD EPYC), summing to 7 s.", "Our DFT code, r²SCAN+rVV10 single point with band energies, 2 runs (10 atoms, 100 k-points): 14 s (bands at 4 k-points) and 17 s (bands at 26 k-points) on 4 vCPUs (Intel Xeon).", "Together these used 20 vCPU-minutes."]}}], "notes_on_the_results": {"notes": ["Aligned by the mean electrostatic potential, HSE06's valence-band top lies 0.26 eV below r²SCAN+rVV10's, and its conduction-band bottom 0.09 eV above r²SCAN+rVV10's, whose gap is 1.26 eV with the supercell's settings. These values leave out spin–orbit coupling, which narrows the ground state's gap by 0.18 eV. Unless it is said below, a deep level stays put while those edges move, so its depth changes by that edge's shift.", "The level (+1/−1) takes more than one electron at once (negative U), and there the charge 0 lies 0.14 eV higher.", "At a charge of −1, it has 4 O at 2.16 to 2.97 Å and 2 Se at 3.07 to 3.37 Å, where Bi had 4 O at 2.19 to 2.77 Å and 2 Se at 2.93 to 3.17 Å. At a charge of +1, it has 4 O at 2.08 to 2.39 Å and 2 Se at 2.66 to 2.86 Å, where Bi had 4 O at 2.19 to 2.77 Å and 2 Se at 2.93 to 3.17 Å (of which 1 Se is now 3.46 Å away).", "These energies put the crystal 56 meV per atom above its competing phases of other formulas, so it is taken as level with them, which narrows the chemical potentials' range or fixes them.", "At a charge of −1 the defect can capture a hole from the valence-band top, which frees 1.02 eV. The atoms then move, by 4.7 amu^½ Å in mass-weighted distance, and give 0.48 eV to phonons, so the emission peaks at 0.54 eV. Of that relaxation, 0.14 eV is the correction for the cell's size, mostly for the ions' polarisation beyond it. The motion and its forces are only those within the cell. By the forces that set off that motion, the phonons' mean energy is 30 meV, and so the Huang–Rhys factor is 16. That makes the band 0.28 eV wide at half its height in the cold, and 0.39 eV at 300 K. The two states' parabolas cross 0.16 eV up, which is the classical barrier to capture without light. Any error in HSE06's gap passes into these energies. This capture is at the level (0/−1), 1.02 eV above the valence-band top and 0.59 eV below the conduction-band bottom. That isn't among the levels above, since the state at a charge of 0 misses being stable by 0.14 eV where it comes nearest. In that state, with one unpaired electron and 51% of the atoms' spin on one Sn and one Se, it has 4 O at 2.11 to 2.89 Å and 2 Se at 2.84 to 3.32 Å, where Bi had 4 O at 2.19 to 2.77 Å and 2 Se at 2.93 to 3.17 Å. Stiff modes rule the phonons' mean energy, so the Huang–Rhys factor is a lower bound. In our tests in GaN, this method's emission peaks were 0.15 to 0.9 eV too low.", "O₂ is taken as no richer than at 1000 K and 1 bar, and all else is at 0 K. No growth is in equilibrium with so unstable a crystal. Its own atoms' chemical potentials are on average 0.06 eV higher than those that are used, and one element's may be many times that, which would shift the formation energies, but not the levels.", "The remaining notes are on the crystal's structure and ground state.", "The crystal lies 127 meV per atom above another structure of this formula, one from the Materials Project in space group I4/mmm."], "on_the_method": {"known_error": "Twenty donors' levels were 0.15 eV from measured ones on average, but the seven deeper than 0.1 eV were 0.4 off and the worst 1.4; formation energies were 0.5 eV off for Schottky and Frenkel pairs, nearly all in halides, and a like calculation of neutral oxygen vacancies was 0.8 eV off."}}, "run_times": {"this_property": ["Our DFT code, r²SCAN single point, 2 runs (10 atoms): 6 s (48 k-points) and 16 s (6×6×6 k-mesh) on 4 vCPUs (AMD EPYC).", "Our DFT code, r²SCAN single point with band energies, 3 runs (10 atoms, 48 k-points): from 7 s (bands at 48 k-points) to 12 s (bands at 98 k-points) on 4 vCPUs (AMD EPYC), summing to 26 s.", "Our DFT code, HSE06 single point with band energies (10 atoms, 80 k-points, bands at 8 k-points): 2.4 min on 16 vCPUs (AMD EPYC).", "Our DFT code, r²SCAN single point with band energies (10 atoms, 100 k-points, bands at 4 k-points): 19 s on 4 vCPUs (AMD EPYC).", "Our DFT code, r²SCAN DFPT Γ-point phonons, permittivity and Born charges with their ground state (10 atoms, 80 k-points, further k-points of its own for the field's response): 72 s on 16 vCPUs (AMD EPYC).", "pydefect, finite-size charge corrections, 9 runs: 2 to 4 s each on 4 vCPUs, summing to 22 s.", "Its runs, timed or not, include those on the perfect crystal, and any on an element, but not those behind its hull of competing phases."]}}